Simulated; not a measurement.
{"formula": "LiPu(HF2)2F2", "space_group": "P2_1/c", "property": "relaxed structure and formation energy", "method": {"name": "r²SCAN", "program": "dft", "known_error": "On compounds of Pa to Cm in our tests, with or without rVV10, it missed over 50 measured formation enthalpies by 0.07 to 0.08 eV per atom and 147 volumes by 2.2% on average."}, "notes": ["DFT took every step of the relaxation. No distortion of lower symmetry was looked for, except any that an order of spins or orbitals brings, so the crystal may be unstable against one.", "The values with spin–orbit coupling rest on a further run, with no atom moved and the spins started along c. All the others leave it out. With Pa to Cm we haven't tested the coupling's effect on the formation energy against measurement, and it can differ much between functionals and between programs.", "The hull is built from a list of measured and predicted phases of these elements, in the same method. Most of those were relaxed by a learned potential and then loosely by DFT, which in a few left the potential's cell as it was.", "In our tests the cohesive energies of Th to Cm missed by up to 1 eV per atom.", "The density takes Pu's mass number as 244.", "The formation energy leaves out zero-point energy, which matters with so much hydrogen.", "A label such as F1 counts that element's sites, in the structure's order.", "The formation energy is relative to bcc Li, distorted δ-Pu (not its usual form, antiferromagnetic in r²SCAN, unlike the real metal), H₂ molecules and F₂ molecules.", "Our list of phases has no other structure of this formula, so none was compared.", "A partly filled 5f shell has several states in r²SCAN, and a calculation can end in one that is up to 0.1 eV per atom above the lowest, with another gap and another ranking of the magnetic orders.", "The moments on plutonium are the spins alone, without the orbital moment, which opposes the spin and is usually as large or larger. The real moments on plutonium, and their order, may be quite different, or they may vanish. With five 5f electrons plutonium's real moment is about 1 μB at most, and with six it is zero, so a larger spin here doesn't mean a larger real moment.", "Plutonium has no stable isotope, so this crystal is radioactive.", "With spin–orbit coupling a gap in r²SCAN is usually too narrow, so it needn't be nearer the real one than the gap without.", "r²SCAN can choose the wrong magnetic order, or give one to a crystal that really has none."], "caution": "Some of these results are doubtful; see the notes after them.", "values": {"formation_energy_eV_per_atom": -2.901, "energy_above_hull_meV_per_atom": 94, "cohesive_energy_eV_per_atom": 4.38, "band_gap_eV": 1.08, "gap_is_direct": false, "least_direct_gap_eV": 1.12, "density_g_per_cm3": 5.26, "volume_Å3_per_atom": 11.58, "magnetic_order": "ferromagnetic", "kind_of_order_is_decided_in_this_method": false, "net_moment_μB_per_formula_unit": 5.0, "formation_energy_with_spin_orbit_eV_per_atom": -2.884, "band_gap_with_spin_orbit_eV": 0.87, "dimensions_of_bonding": 3, "is_polar": false, "nearest_neighbours_Å": {"H–F": 1.11, "Li–F": 1.93, "Pu–F": 2.29}, "neighbours": {"Li": "6 F (2 at 1.93, 2 at 2.08 and 2 at 2.42 Å) [2 more F at 2.77 Å]", "Pu": "8 F at 2.29 to 2.54 Å", "H": "2 F at 1.11 and 1.15 Å (170° apart)", "F1": "1 Li at 1.93 Å and 2 Pu at 2.29 and 2.54 Å", "F2": "1 H at 1.11 Å, 1 Li at 2.08 Å and 1 Pu at 2.47 Å", "F3": "1 H at 1.15 Å, 1 Pu at 2.35 Å and 1 Li at 2.42 Å"}, "shortest_distances_of_other_pairs_Å": {"Li–Pu": 3.72}, "lowest_mixture_of_other_formulas": [{"formula": "LiH2F3", "space_group": "Pnma", "share_of_atoms": 0.6, "formation_energy_eV_per_atom": -2.196, "structure_is_by_analogy": true}, {"formula": "PuF3", "space_group": "P6_3cm", "share_of_atoms": 0.4, "formation_energy_eV_per_atom": -4.194, "structure_is_by_analogy": true}], "energy_above_that_mixture_meV_per_atom": 94}, "structure": {"cell": {"a": 4.062, "b": 6.223, "c": 9.749, "beta": 110.03}, "sites": [["Li", "2a", 0, 0, 0], ["Pu", "2d", 0.5, 0, 0.5], ["H", "4e", 0.4293, 0.0771, 0.8159], ["F", "4e", -0.0005, 0.698, 0.9534], ["F", "4e", 0.3107, 0.1411, 0.8941], ["F", "4e", 0.4069, 0.5043, 0.7488]], "relaxed_in": "r²SCAN", "before_relaxation": {"source": "a calculated one from the Alexandria database", "space_group": "P2_1/c", "cell": {"a": 4.103, "b": 6.342, "c": 9.772, "beta": 109.36}, "sites": [["Li", "2a", 0, 0, 0], ["Pu", "2d", 0.5, 0, 0.5], ["H", "4e", 0.4312, 0.0802, 0.8165], ["F", "4e", 0.0065, 0.695, 0.9518], ["F", "4e", 0.3129, 0.1444, 0.8961], ["F", "4e", 0.4044, 0.5082, 0.7489]]}}, "notes_on_the_results": {"notes": ["Another state ties with parallel spins, which are shown by convention.", "The lowest orders that were compared lie within 1 meV per magnetic atom of each other, so in this method the crystal would order only below about 10 K, if at all, unless other pairs of spins couple more strongly.", "Through its 6 F, Li shares edges with 2 Pu, and corners with 4 Pu. Through its 8 F, Pu shares edges with 2 Li and 2 Pu, and corners with 4 Li.", "Started from a learned potential's guess instead, DFT relaxes the crystal into another form, which isn't clearly lower.", "The magnetic order is undecided, since the lowest states are too close to rank with confidence.", "The gap depends on the order: in r²SCAN and on the same k-points, another state, with opposed spins and no net moment, has a gap that is 0.08 eV wider.", "The band gap is indirect, from the zone-boundary point k = (0, 0.5, 0.5) to the zone-boundary point k = (0.5, 0, 0). Both edges of the gap belong to the majority spin. The least direct gap within one spin lies at the zone-boundary point k = (0.5, 0, 0). r²SCAN puts the filled 5f levels of plutonium too high and the empty ones too low, so the real gap may be much wider than r²SCAN's, as it was by 1.5 to 2 eV in our tests of three dioxides. Here k is in the reciprocal axes of the conventional cell."]}, "run_times": {"relaxation_and_ground_state": ["The learned potential PET-OMat, first guess at the structure, which DFT may not use (20 atoms): 10 s on 4 vCPUs (AMD EPYC).", "r²SCAN single point, 10 runs (20 atoms, spin-polarised): from 56 s (40 k-points, light settings) to 97 s (32 k-points) on 4 vCPUs (Intel Xeon), summing to 12 min.", "r²SCAN single point, 20 runs (spin-polarised): from 17 s (40 atoms, 24 k-points, light settings) to 3.5 min (40 atoms, 96 k-points) on 16 vCPUs, summing to 20 min.", "r²SCAN relaxation, unconverged (20 atoms, 32 k-points, spin-polarised, 30 steps): 9.1 min on 16 vCPUs (Intel Xeon).", "r²SCAN relaxation, 3 runs (20 atoms, spin-polarised): from 22 s (40 k-points, 2 steps) to 67 s (30 k-points, 6 steps) on 16 vCPUs, summing to 2.4 min.", "r²SCAN single point with band energies, 3 runs (20 atoms, spin-polarised): from 16 s (30 k-points, bands at 14 k-points) to 64 s (160 k-points, bands at 95 k-points) on 16 vCPUs, summing to 1.8 min.", "r²SCAN+SOC single point with band energies, 2 runs (20 atoms, 30 k-points): 1.7 min (bands at 14 k-points) and 7.4 min (with a search for the band edges over many further k-points) on 16 vCPUs (Intel Xeon).", "Together these used 12 vCPU-hours."]}}